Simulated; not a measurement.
{"formula": "BaPd12B6", "space_group": "R-3m", "property": "relaxed structure and formation energy", "method": {"name": "r²SCAN", "program": "dft", "known_error": "On alloys and other crystals with few anions or none in our tests, it missed measured formation enthalpies by 0.05 eV per atom and volumes by 1.5% on average. Its competing phases and elements may have used any of our builds. Put on one zero, their energies agreed within 0.13 meV per atom in nine of ten, but about one magnetic run in fifty ended in another state."}, "notes": ["A learned potential took the relaxation's first steps, and DFT finished it. No distortion of lower symmetry was looked for, except any that an order of spins or orbitals brings, so the crystal may be unstable against one.", "The hull is built from a list of measured and predicted phases of these elements, in the same method. Most of those were relaxed by a learned potential and then loosely by DFT, which in a few left the potential's cell as it was.", "In our tests the cohesive energies of 22 transition metals missed by 0.4 eV per atom on average, and a compound carries its elements' errors in proportion.", "The states at the Fermi level are averaged over about 0.1 eV.", "A label such as Pd1 counts that element's sites, in the structure's order.", "Our list of phases has no other structure of this formula, so none was compared."], "values": {"formation_energy_eV_per_atom": -0.291, "energy_above_hull_meV_per_atom": 64, "cohesive_energy_eV_per_atom": 4.94, "band_gap_eV": 0.0, "states_at_fermi_level_per_eV_per_atom": 0.34, "unenhanced_sommerfeld_coefficient_mJ_per_K2_per_mol_of_atoms": 0.8, "density_g_per_cm3": 9.33, "volume_Å3_per_atom": 13.85, "magnetic_order": "none", "dimensions_of_bonding": 3, "is_polar": false, "nearest_neighbours_Å": {"Pd–B": 2.18, "Ba–Pd": 3.45}, "neighbours": {"Ba": "18 Pd (6 at 3.45 and 12 at 3.62 Å) and 6 B at 3.67 Å [6 more B at 3.83 Å]", "Pd1": "4 B (2 at 2.18 and 2 at 2.45 Å, the nearest two 102° apart), 7 Pd at 2.74 to 2.81 Å and 2 Ba at 3.62 Å", "Pd2": "3 B (2 at 2.18 and 1 at 2.30 Å), 9 Pd at 2.70 to 2.93 Å and 1 Ba at 3.45 Å", "B": "7 Pd (4 at 2.18, 1 at 2.30 and 2 at 2.45 Å) and 1 Ba at 3.67 Å [BPd₇Ba square antiprism]"}, "lowest_mixture_of_other_formulas": [{"formula": "Pd2B", "space_group": "Pnnm", "share_of_atoms": 0.677, "formation_energy_eV_per_atom": -0.277, "structure_is_from": "the Materials Project"}, {"formula": "BaPd4B", "space_group": "Pnma", "share_of_atoms": 0.271, "formation_energy_eV_per_atom": -0.524, "structure_is_from": "the Materials Project"}, {"formula": "BaB6", "space_group": "Pm-3m", "share_of_atoms": 0.053, "formation_energy_eV_per_atom": -0.503, "structure_is_from": "the Materials Project"}], "energy_above_that_mixture_meV_per_atom": 64}, "structure": {"cell": {"a": 10.603, "c": 8.108}, "sites": [["Ba", "3a", 0, 0, 0], ["Pd", "18g", 0.3708, 0, 0.5], ["Pd", "18h", 0.0921, 0.9079, 0.3704], ["B", "18h", 0.134, 0.866, 0.6374]], "relaxed_in": "r²SCAN", "before_relaxation": {"source": "a guess, made by putting other elements into another crystal's structure, and relaxing or resizing it with learned potentials", "space_group": "R-3m", "cell": {"a": 10.57, "c": 8.092}, "sites": [["Ba", "3a", 0, 0, 0], ["Pd", "18g", 0.3717, 0, 0.5], ["Pd", "18h", 0.0921, 0.9079, 0.3701], ["B", "18h", 0.1358, 0.8642, 0.6351]]}}, "notes_on_the_results": {"notes": ["The formation energy is relative to bcc Ba, fcc Pd (ferromagnetic in r²SCAN, unlike the real metal; the moments lower that metal by about 10 meV per Pd atom) and α-rhombohedral B.", "The relaxed crystal is itself among the listed phases, one built by analogy with a form of BaNi₁₂B₆.", "No lower state came from starting with parallel spins."]}, "run_times": {"relaxation_and_ground_state": ["The learned potential PET-MAD, first guess at the structure, which DFT may not use (19 atoms): 10 s on 4 vCPUs (Intel Xeon).", "r²SCAN single point, 2 runs (19 atoms): 19 s (175 k-points, light settings) and 27 s (54 k-points, spin-polarised) on 4 vCPUs (Intel Xeon).", "r²SCAN single point, 3 runs (19 atoms): from 17 s to 17 s (both of those: 175 k-points, spin-polarised, light settings) on 16 vCPUs (Intel Xeon), summing to 51 s.", "r²SCAN relaxation (19 atoms, 180 k-points, 6 steps): 21 s on 16 vCPUs (Intel Xeon).", "r²SCAN single point with band energies (19 atoms, 176 k-points, bands at 94 k-points): 20 s on 16 vCPUs (Intel Xeon).", "Together these used 28 vCPU-minutes."]}}